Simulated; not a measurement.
{"material": "amorphous SiO₂/largely crystalline HfO₂ with an oxide layer of 50% B and 50% Mo", "family": "dipole layers between amorphous silica and largely crystalline hafnia", "design": {"dopant": "Mo", "codopant": "B", "share": 50}, "added_cations_1e14_per_cm2": {"B": 3.63, "Mo": 3.63}, "method": "Learned potentials made this structure. NEP89 quenched the two films, and PET-MAD relaxed them, and then, with every mass set to 25 u, melted the middle of the stack at 5000 K, held it at 3200 K for 4.5 ps, cooled it to 1400 K in 9 ps and then to 100 K, and relaxed it. r²SCAN at 500 eV (PAW, Γ point, dipole correction) then relaxed it for up to 12 steps, towards 0.12 eV/Å. Atoms tagged 0 stayed where the potentials put them, and those tagged 2 moved as one body. The undoped stacks' and crystalline oxides' values were calculated beforehand in the DFT code, with the same PAW files. A threshold shift is the vacuum step of a blank, which is the same stack with a layer of HfO₂, less this stack's.", "check_against_measurements": "This method missed its check: for six elements, differences between mean shifts were 0.32 V off, where 0.25 was allowed and predicting no change gives 0.44. That supports a large change's direction, and not its size. The other quantities are unchecked. No measured shift was compared for B. No measured shift was compared for Mo.", "limits": "There is no silicon channel, gate metal or fixed charge, and the layer was put at the interface by hand. The potentials have no explicit long-range electrostatics. PET-MAD's energies favour large dipoles more than r²SCAN's do, so it probably exaggerates differences between layers. The slab's free faces can set its gap. The melt's height is fixed by an assumed volume for each oxide, which the added thickness mostly repeats.", "note": "This is one small glass. Its step scatters from glass to glass by 0.6 to 1.2 V, depending on the layer, so only the mean of many is a prediction. A state's shares are as the DFT code divides it among the atoms, and another division would give other shares.", "zero_of_the_shifts": "The blank only adds HfO₂ to HfO₂, which should shift nothing, yet its vacuum step lies 0.26 ± 0.05 V from that of the stack with no layer, for an unknown cause. So the zero of these shifts is unsure by about that much, and those from the blank were mostly more negative than the measured ones. This layer's mean shift is negative from the blank and positive from the stack with no layer, so the calculation doesn't show which way it moves a threshold.", "threshold_shift_of_all_cells_V": {"mean": -0.224, "standard_error": 0.072, "cells": 122, "mean_from_the_stack_with_no_layer": 0.048}, "r2SCAN": {"vacuum_step_hafnia_less_silica_eV": -0.675, "slab_gap_eV": 2.507, "highest_filled_state_shares": {"O": 0.95, "Si": 0.0, "Hf": 0.05, "Mo": 0.0, "B": 0.0}, "lowest_empty_state_shares": {"O": 0.4, "Si": 0.0, "Hf": 0.0, "Mo": 0.58, "B": 0.01}, "threshold_shift_V": -0.713, "largest_force_left_eV_per_angstrom": 0.193, "dopants": {"B": {"effective_coordination_number": 2.96, "oxygen_bond_angstrom": 1.373, "share_of_its_oxygens_on_Si": 0.08, "share_of_its_oxygens_on_Hf": 0.75}, "Mo": {"effective_coordination_number": 3.69, "oxygen_bond_angstrom": 1.772, "share_of_its_oxygens_on_Si": 0.07, "share_of_its_oxygens_on_Hf": 0.4}}, "Si_O_Si_bridges": 47, "oxygens_on_one_Si": 2, "O_O_bonds": 0}, "structure_from_the_learned_potentials": {"cell_angstrom": [10.5, 10.5, 30.0], "elements": "O O O Si O O Si Si O O O O O O Si O O Si Si O O O Si O O Si Si Si Si O O O Si Si O O O O O O O O O Si O Si O O O O O O Si Si Si O Si O Si O Si O O Si O Si Si O O O O O O O Hf O O O Hf O O O Hf O O O O Hf Hf Hf O Hf Hf Hf O Hf Hf O Hf O Hf Hf O O O Hf Hf O O O O O Hf O O O Hf O O O Hf Hf O Hf O Hf Hf O O O O O O O O O Hf O O O O O O O O Mo B O O B O O O O O O O O B O O Mo O O B O Mo O Mo O", "tags": "00101011101100111000011000001111010101111000110011001100011111110000110021212221121112122211212111211121221221111212221222212111111222112222121211111111111111111111111111", "positions_angstrom": [[1.993, 1.491, 8.99], [4.124, 2.274, 7.594], [1.826, 9.338, 12.536], [9.264, 4.665, 6.069], [8.64, 9.081, 10.383], [5.684, 2.677, 5.562], [4.623, 9.914, 9.614], [3.887, 3.614, 11.343], [8.024, 1.028, 10.297], [8.797, 4.752, 7.624], [0.432, 1.84, 14.202], [1.117, 5.747, 9.811], [2.145, 7.383, 8.054], [10.11, 0.345, 8.746], [6.521, 5.008, 10.93], [9.978, 8.246, 12.501], [3.65, 3.483, 9.764], [0.971, 0.713, 7.983], [4.201, 2.12, 5.988], [4.209, 0.537, 5.626], [8.827, 8.846, 6.079], [3.842, 2.211, 12.093], [8.66, 10.361, 9.355], [0.707, 1.694, 6.7], [6.186, 9.282, 6.058], [2.077, 8.446, 6.821], [9.853, 7.606, 6.389], [4.667, 9.713, 6.446], [5.003, 1.103, 11.944], [4.166, 7.982, 12.222], [7.936, 4.864, 11.686], [6.668, 4.576, 9.364], [0.854, 7.152, 9.018], [9.103, 3.808, 11.34], [7.365, 2.613, 7.693], [3.585, 6.422, 10.313], [4.688, 10.034, 8.035], [3.228, 9.721, 10.451], [1.618, 6.78, 12.174], [0.798, 8.277, 10.205], [4.343, 10.418, 12.806], [10.065, 7.369, 8.015], [2.804, 2.816, 5.415], [7.881, 3.848, 8.611], [5.252, 0.709, 10.369], [7.94, 1.217, 11.908], [1.689, 9.894, 7.426], [1.978, 3.761, 7.692], [10.494, 4.305, 12.017], [6.131, 6.523, 11.041], [3.549, 8.567, 6.146], [7.71, 10.076, 8.082], [3.368, 9.384, 12.065], [2.227, 5.835, 11.024], [2.926, 2.761, 8.561], [8.186, 3.61, 5.396], [1.425, 3.113, 6.306], [5.381, 8.521, 9.906], [8.612, 8.921, 12.017], [8.528, 10.42, 12.64], [4.8, 7.357, 10.867], [8.888, 2.478, 12.265], [6.459, 1.55, 12.458], [0.91, 8.181, 11.834], [9.304, 6.249, 5.653], [7.235, 2.443, 6.071], [7.643, 9.903, 6.472], [7.726, 0.898, 5.78], [9.0, 3.475, 9.771], [2.668, 4.521, 11.845], [0.268, 4.088, 5.736], [0.856, 7.983, 5.837], [8.28, 4.828, 24.551], [1.23, 10.128, 19.091], [1.735, 3.076, 24.175], [9.411, 1.354, 20.956], [8.277, 1.329, 24.547], [0.264, 10.077, 22.79], [9.65, 8.326, 23.076], [4.203, 1.296, 20.9], [2.95, 2.58, 15.982], [0.262, 3.078, 22.788], [5.284, 7.236, 15.631], [0.352, 1.194, 16.998], [9.562, 4.653, 20.801], [2.987, 10.084, 22.592], [1.409, 8.366, 20.757], [1.736, 10.077, 24.177], [1.736, 6.575, 24.171], [6.987, 6.576, 24.179], [9.328, 4.289, 14.696], [2.897, 2.964, 20.468], [4.402, 8.328, 23.074], [2.638, 10.074, 20.541], [3.03, 8.328, 24.543], [8.095, 10.212, 20.485], [5.067, 8.114, 19.286], [6.344, 9.564, 19.818], [6.983, 3.076, 24.176], [0.187, 6.996, 15.8], [8.164, 3.154, 20.476], [0.186, 4.598, 19.076], [0.587, 1.327, 24.603], [4.336, 4.821, 20.839], [3.03, 4.826, 24.542], [9.65, 1.327, 23.076], [0.167, 1.334, 19.209], [5.839, 8.33, 24.604], [5.512, 3.075, 22.786], [3.956, 8.258, 20.994], [9.409, 2.957, 18.865], [9.264, 8.546, 20.808], [5.317, 0.906, 19.04], [2.989, 6.578, 22.588], [3.337, 7.118, 15.669], [5.514, 6.578, 22.789], [4.397, 1.326, 23.076], [0.589, 4.829, 24.601], [6.888, 6.186, 16.629], [8.238, 10.077, 22.593], [6.985, 10.077, 24.176], [9.648, 4.827, 23.076], [8.28, 8.327, 24.549], [2.041, 6.802, 17.067], [0.589, 8.324, 24.602], [2.427, 6.682, 20.531], [10.444, 8.569, 19.184], [4.092, 2.659, 18.691], [1.482, 4.507, 14.455], [1.617, 1.42, 20.76], [5.56, 8.417, 17.362], [8.237, 6.577, 22.593], [0.264, 6.576, 22.782], [5.838, 4.826, 24.601], [3.909, 9.953, 19.006], [1.563, 2.93, 18.775], [4.401, 4.826, 23.072], [5.836, 1.326, 24.602], [2.983, 3.072, 22.589], [3.029, 1.328, 24.552], [1.78, 4.751, 20.472], [8.234, 3.08, 22.592], [0.685, 6.629, 18.997], [5.516, 10.078, 22.783], [7.452, 8.033, 12.658], [8.626, 6.512, 16.52], [5.589, 5.136, 20.236], [1.62, 4.835, 17.293], [8.878, 7.837, 17.648], [5.682, 9.6, 16.558], [5.371, 4.145, 11.628], [4.25, 4.817, 16.906], [2.389, 0.074, 15.428], [5.674, 9.193, 15.259], [8.368, 7.141, 14.701], [5.799, 6.367, 19.726], [5.771, 0.306, 17.162], [6.161, 6.607, 13.996], [0.297, 8.339, 16.002], [6.557, 4.205, 20.179], [1.045, 8.642, 17.119], [0.779, 0.511, 15.456], [7.016, 1.498, 19.941], [10.35, 9.397, 15.217], [7.344, 7.232, 13.77], [9.248, 10.301, 18.854], [3.093, 3.604, 17.307], [3.264, 7.069, 18.698], [0.16, 3.701, 13.831], [9.373, 5.185, 17.413]]}, "structure_after_r2SCAN": {"cell_angstrom": [10.5, 10.5, 30.0], "elements": "O O O Si O O Si Si O O O O O O Si O O Si Si O O O Si O O Si Si Si Si O O O Si Si O O O O O O O O O Si O Si O O O O O O Si Si Si O Si O Si O Si O O Si O Si Si O O O O O O O Hf O O O Hf O O O Hf O O O O Hf Hf Hf O Hf Hf Hf O Hf Hf O Hf O Hf Hf O O O Hf Hf O O O O O Hf O O O Hf O O O Hf Hf O Hf O Hf Hf O O O O O O O O O Hf O O O O O O O O Mo B O O B O O O O O O O O B O O Mo O O B O Mo O Mo O", "tags": "00101011101100111000011000001111010101111000110011001100011111110000110021212221121112122211212111211121221221111212221222212111111222112222121211111111111111111111111111", "positions_angstrom": [[1.993, 1.491, 8.99], [4.124, 2.274, 7.594], [1.765, 9.275, 12.52], [9.264, 4.665, 6.069], [8.625, 9.073, 10.37], [5.684, 2.677, 5.562], [4.606, 9.819, 9.601], [3.884, 3.526, 11.35], [8.055, 1.037, 10.305], [8.797, 4.752, 7.624], [0.609, 2.304, 14.386], [1.071, 5.714, 9.776], [2.145, 7.383, 8.054], [10.11, 0.345, 8.746], [6.49, 4.991, 10.943], [9.911, 8.085, 12.464], [3.672, 3.443, 9.766], [0.971, 0.713, 7.983], [4.201, 2.12, 5.988], [4.209, 0.537, 5.626], [8.827, 8.846, 6.079], [3.91, 2.094, 12.04], [8.661, 10.366, 9.356], [0.707, 1.694, 6.7], [6.186, 9.282, 6.058], [2.077, 8.446, 6.821], [9.853, 7.606, 6.389], [4.667, 9.713, 6.446], [5.061, 0.963, 11.974], [4.04, 7.93, 12.116], [7.892, 4.851, 11.704], [6.665, 4.587, 9.367], [0.854, 7.152, 9.018], [9.086, 3.828, 11.365], [7.365, 2.613, 7.693], [3.548, 6.223, 10.313], [4.688, 10.034, 8.035], [3.192, 9.763, 10.424], [1.596, 6.691, 12.148], [0.795, 8.247, 10.217], [4.306, 10.314, 12.822], [10.065, 7.369, 8.015], [2.804, 2.816, 5.415], [7.881, 3.848, 8.611], [5.37, 0.487, 10.43], [8.012, 1.2, 11.926], [1.689, 9.894, 7.426], [1.978, 3.761, 7.692], [10.449, 4.416, 12.017], [6.07, 6.497, 11.132], [3.549, 8.567, 6.146], [7.71, 10.076, 8.082], [3.293, 9.356, 12.018], [2.159, 5.702, 11.013], [2.926, 2.761, 8.561], [8.186, 3.61, 5.396], [1.425, 3.113, 6.306], [5.202, 8.33, 9.754], [8.627, 8.931, 12.008], [8.732, 10.436, 12.601], [4.703, 7.239, 10.826], [8.884, 2.503, 12.278], [6.512, 1.4, 12.508], [0.874, 8.092, 11.845], [9.304, 6.249, 5.653], [7.235, 2.443, 6.071], [7.643, 9.903, 6.472], [7.726, 0.898, 5.78], [8.99, 3.494, 9.786], [2.592, 4.365, 11.835], [0.268, 4.088, 5.736], [0.856, 7.983, 5.837], [7.827, 5.622, 24.883], [0.788, 10.898, 19.443], [1.282, 3.869, 24.507], [8.979, 2.15, 21.277], [7.824, 2.122, 24.878], [-0.189, 10.87, 23.122], [9.197, 9.119, 23.408], [3.752, 2.091, 21.249], [2.27, 3.14, 16.346], [-0.191, 3.871, 23.12], [4.986, 8.206, 15.899], [0.07, 1.87, 17.316], [9.115, 5.449, 21.106], [2.534, 10.877, 22.924], [0.994, 9.112, 21.071], [1.283, 10.87, 24.509], [1.283, 7.368, 24.503], [6.534, 7.37, 24.511], [9.26, 4.512, 14.678], [2.424, 3.739, 20.803], [3.949, 9.122, 23.405], [2.2, 10.838, 20.876], [2.577, 9.122, 24.875], [7.67, 11.004, 20.817], [4.655, 8.912, 19.596], [5.904, 10.365, 20.181], [6.53, 3.869, 24.508], [-0.116, 7.785, 16.09], [7.72, 3.948, 20.805], [-0.253, 5.385, 19.398], [0.134, 2.121, 24.935], [3.881, 5.658, 21.154], [2.577, 5.619, 24.873], [9.197, 2.12, 23.408], [-0.283, 2.105, 19.509], [5.386, 9.124, 24.935], [5.059, 3.869, 23.117], [3.542, 9.043, 21.313], [8.961, 3.753, 19.18], [8.839, 9.333, 21.124], [4.881, 1.708, 19.422], [2.536, 7.372, 22.919], [3.072, 7.881, 16.071], [5.062, 7.372, 23.121], [3.944, 2.119, 23.408], [0.136, 5.623, 24.933], [6.541, 7.151, 16.889], [7.785, 10.87, 22.924], [6.532, 10.87, 24.507], [9.195, 5.62, 23.408], [7.827, 9.12, 24.881], [1.698, 7.566, 17.401], [0.136, 9.117, 24.934], [2.025, 7.437, 20.862], [10.021, 9.336, 19.505], [3.603, 3.409, 19.027], [1.351, 5.128, 14.512], [1.168, 2.199, 21.072], [5.165, 9.322, 17.685], [7.784, 7.37, 22.925], [-0.188, 7.369, 23.113], [5.385, 5.62, 24.932], [3.475, 10.746, 19.346], [1.098, 3.72, 19.096], [3.948, 5.62, 23.403], [5.383, 2.119, 24.934], [2.53, 3.866, 22.92], [2.576, 2.122, 24.883], [1.321, 5.523, 20.811], [7.781, 3.874, 22.923], [0.285, 7.395, 19.282], [5.063, 10.871, 23.115], [7.346, 8.237, 12.668], [8.31, 7.329, 16.764], [5.146, 5.94, 20.561], [1.259, 5.603, 17.594], [8.59, 8.671, 17.869], [5.319, 10.524, 16.911], [5.35, 4.106, 11.639], [3.853, 5.28, 17.047], [2.368, 0.615, 16.067], [5.382, 10.161, 15.596], [8.126, 7.643, 14.869], [5.391, 7.165, 20.048], [5.376, 1.213, 17.541], [5.818, 7.482, 14.279], [0.052, 9.124, 16.278], [6.092, 4.981, 20.517], [0.721, 9.416, 17.453], [0.811, 1.201, 15.878], [6.588, 2.288, 20.304], [10.289, 10.179, 15.426], [7.095, 7.762, 13.943], [8.807, 11.08, 19.175], [2.606, 4.257, 17.59], [2.887, 7.811, 19.035], [0.187, 4.09, 13.895], [8.979, 5.953, 17.613]]}, "run_times": ["melt and quench of 2 cells with the learned potential PET-MAD, 64 runs (170 atoms): 2,168 to 5,358 s each on 4 vCPUs (AMD EPYC, Intel Xeon).", "r²SCAN relaxation, 128 runs (170 atoms): 112 to 1,341 s each on 16 vCPUs (AMD EPYC, Intel Xeon).", "HSE06 single point, 4 runs (170 atoms): 652 to 922 s each on 16 vCPUs (AMD EPYC, Intel Xeon)."]}